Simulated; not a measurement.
{"formula": "CaRhZn", "space_group": "Imma", "property": "electric field gradients and quadrupole couplings", "method": {"name": "r²SCAN", "program": "dft", "known_error": "In our tests on 74 crystals, 83 quadrupole couplings of various elements lay typically 10% from the measured ones, and within 25% four times in five, though small ones can be far off."}, "notes": ["The gradients are for atoms at rest. Vzz is the tensor's principal value of largest size. A coupling is the size of eQVzz/h, for the isotope's tabulated quadrupole moment Q (Stone, IAEA, INDC(NDS)-0833, 2021)."], "caution": "Some of these results are doubtful; see the notes after them.", "structure": {"cell": {"a": 5.274, "b": 5.67, "c": 7.19}, "sites": [["Ca", "4e", 0, 0.25, 0.6344], ["Rh", "4a", 0, 0, 0], ["Zn", "4c", 0.25, 0.25, 0.25]], "relaxed_in": "r²SCAN", "starting_structure": "a calculated one, made by putting other elements into a structure from the Materials Project or the Crystallography Open Database and relaxing it with the learned potential PET-OMat"}, "values": {"sites": {"Ca": {"Vzz_1e21_V_per_m2": -0.72, "asymmetry": 0.21, "isotope": "43Ca", "quadrupole_coupling_size_MHz": 0.708, "highest_NQR_line_MHz": 0.151}, "Rh": {"Vzz_1e21_V_per_m2": -11.6, "asymmetry": 0.14}, "Zn": {"Vzz_1e21_V_per_m2": -7.82, "asymmetry": 0.97, "isotope": "67Zn", "quadrupole_coupling_size_MHz": 23.1, "highest_NQR_line_MHz": 6.13}}}, "ground_state": {"method": "r²SCAN", "program": "dft", "energy_above_hull_meV_per_atom": 0, "magnetic_order": "none"}, "notes_on_the_results": {"notes": ["At Ca and Rh, a coarser mesh of k-points may change the gradient by up to a quarter, or by 0.04 × 10²¹ V/m² where it is small.", "Where the asymmetry is near 1, Vzz's sign and axis say little."]}, "run_times": {"this_property": ["r²SCAN single point with electric field gradients (6 atoms, 3,888 k-points): 18 s on 16 vCPUs (AMD EPYC).", "r²SCAN single point with electric field gradients (6 atoms, 12×12×12 k-mesh): 29 s on 4 vCPUs (AMD EPYC).", "Together these used 6.7 vCPU-minutes."]}}